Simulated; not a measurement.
{"material": "amorphous SmYO₃ on 4H-SiC", "family": "amorphous insulators on GaN and silicon carbide", "design": {"channel": "4H-SiC", "host": "Y", "guest": "Sm", "share": 0.5, "nitrogen": 0}, "what": "one cell of amorphous SmYO₃", "formula": "Sm19Y19O57", "method": "Quenched from the melt with the learned potential PET-MAD, which also gave the vibrations, and relaxed with its cell in r²SCAN (our DFT code). The gap with vibrations is from one snapshot, so its difference from the gap at rest is noisy. A gap is at Γ. It passes over one filled level for every 20 anions, and up to as many empty ones that are spread over fewer than ten atoms. The optical permittivity is from r²SCAN in VASP.", "check_against_measurements": {"summary": "Barriers for holes were compared with 18 photoemission values from three groups, mostly of simple oxides on GaN. A change of insulator within one group's values was 0.63 eV off, against 1.03 eV for predicting no change, but among the metal oxides alone it was hardly better than predicting no change. Barriers for electrons failed the same check (1.6 eV off, no better than no change), and oxynitrides, the interface's own dipole and the other properties are unchecked.", "properties": {"barrier for holes": {"bar": "missed, with an error in a change of 0.63 eV, where 0.5 was allowed and predicting no change gives 1.03", "least_change_taken_as_resolved": "0.65 eV"}}, "failed": {"barrier for electrons": "an error in a change of 1.63 eV, against a bar of 0.50 and 1.60 for predicting no change"}}, "known_limit": "Against 12 measured cases on GaN and SiC, ten of this method's conduction edges were within about 0.8 eV, as often high as low. MgO's was about 3 eV too low, and that of an oxide of Al and Ti 1.5 eV too high. So a change in the barrier for electrons between insulators was no better than predicting none. Where our DFT code holds a lanthanide's 4f shell in the core, it uses pslibrary's PAW files with an added f projector. That projector was set by agreement with VASP, so a repeat in VASP isn't wholly independent.", "caveats": ["The learned potential treated Sm as Y. DFT has Sm with its 4f shell in the core, so the edges leave out any 4f levels.", "By our own rule, a cell is partly crystallised if its cations' strongest Bragg peak is over half a perfect crystal's. Glassy ones have 0.15 to 0.4 of it, and some lie between.", "The hybrid's gaps of these glasses can miss those of real films by about 2 eV either way. Silica's is 9.9 eV against a measured 8.9 (Afanas'ev and Stesmans, 2000), and MgO's barriers on GaN are 2.3 eV for holes and 0.1 for electrons, against a measured 1.2 and 2.8 (Supardan and colleagues, 2019)."], "quench_ps": 13.8, "partly_crystallised": true, "density_g_cm3": 6.032, "optical_permittivity_zz": 3.905, "gap_ev": {"r2scan": 3.242, "hse06": 4.212, "dielectric_dependent_pbe0": 4.989, "dielectric_dependent_pbe0_with_vibrations": 4.718}, "cations": {"Sm": {"anions_around": 5.947, "median_bond_angstrom": 2.343}, "Y": {"anions_around": 5.947, "median_bond_angstrom": 2.286}}, "largest_force_left_ev_angstrom": 0.046, "structure_from_learned_potential": {"lattice_angstrom": [[11.31, 0.0, 0.0], [0.0, 11.31, 0.0], [0.0, 0.0, 11.31]], "sites_fractional": [["O", 0.1954, 0.3327, 0.5873], ["O", 0.5575, 0.5643, 0.0956], ["Y", 0.2064, 0.738, 0.5798], ["Sm", 0.9824, 0.2184, 0.2492], ["Sm", 0.6483, 0.6804, 0.2324], ["O", 0.3542, 0.2608, 0.0962], ["Y", 0.0397, 0.467, 0.5658], ["O", 0.9535, 0.327, 0.4277], ["Sm", 0.2515, 0.093, 0.1597], ["Y", 0.6939, 0.8732, 0.5387], ["Y", 0.2515, 0.9202, 0.8954], ["Sm", 0.3835, 0.8869, 0.3528], ["O", 0.5482, 0.962, 0.459], ["O", 0.0698, 0.6223, 0.2224], ["Sm", 0.8022, 0.7671, 0.9435], ["Y", 0.7089, 0.2084, 0.0952], ["Y", 0.8863, 0.3911, 0.8575], ["O", 0.1106, 0.6015, 0.4584], ["O", 0.754, 0.8037, 0.3674], ["O", 0.1506, 0.1539, 0.327], ["O", 0.8203, 0.5903, 0.2507], ["Y", 0.102, 0.7999, 0.1324], ["Sm", 0.0885, 0.6426, 0.8566], ["O", 0.0936, 0.0608, 0.8182], ["O", 0.4456, 0.1919, 0.527], ["Sm", 0.4466, 0.0229, 0.6253], ["O", 0.4716, 0.4455, 0.6062], ["O", 0.8455, 0.2005, 0.8799], ["Y", 0.5175, 0.7386, 0.7625], ["O", 0.9676, 0.7051, 0.0037], ["O", 0.3387, 0.6942, 0.4005], ["Sm", 0.9953, 0.9408, 0.695], ["Sm", 0.7672, 0.4178, 0.3498], ["Y", 0.3298, 0.4779, 0.7262], ["Y", 0.2876, 0.2505, 0.428], ["O", 0.4531, 0.8209, 0.9263], ["Sm", 0.2333, 0.5637, 0.3077], ["O", 0.7994, 0.5043, 0.9763], ["O", 0.8674, 0.9307, 0.864], ["Y", 0.8861, 0.1689, 0.5221], ["Y", 0.3959, 0.667, 0.0363], ["Sm", 0.9348, 0.527, 0.1118], ["Y", 0.7641, 0.5751, 0.6593], ["O", 0.9802, 0.8563, 0.2705], ["O", 0.0981, 0.2199, 0.0813], ["O", 0.1327, 0.8122, 0.7585], ["O", 0.7152, 0.825, 0.0998], ["O", 0.9384, 0.532, 0.7337], ["O", 0.689, 0.6674, 0.8231], ["O", 0.8124, 0.0124, 0.6264], ["O", 0.2178, 0.9076, 0.261], ["O", 0.5969, 0.5307, 0.3488], ["O", 0.5591, 0.1625, 0.7474], ["Y", 0.5886, 0.3008, 0.6254], ["Sm", 0.7155, 0.0561, 0.8026], ["O", 0.7095, 0.4122, 0.7457], ["O", 0.0523, 0.4611, 0.9534], ["Y", 0.4819, 0.5938, 0.4896], ["O", 0.6431, 0.048, 0.2121], ["O", 0.29, 0.3124, 0.8419], ["O", 0.2844, 0.925, 0.5223], ["O", 0.8736, 0.0986, 0.1293], ["Y", 0.4731, 0.4005, 0.1818], ["O", 0.6191, 0.0774, 0.9689], ["O", 0.3792, 0.6745, 0.6466], ["O", 0.44, 0.5658, 0.8668], ["O", 0.8578, 0.5459, 0.4944], ["O", 0.6216, 0.2946, 0.251], ["O", 0.0205, 0.8295, 0.5261], ["O", 0.5708, 0.322, 0.0003], ["O", 0.2184, 0.732, 0.9821], ["O", 0.3462, 0.4101, 0.3467], ["O", 0.3722, 0.0281, 0.0205], ["O", 0.4741, 0.7907, 0.195], ["Sm", 0.5383, 0.935, 0.0734], ["Sm", 0.811, 0.9468, 0.2399], ["O", 0.0613, 0.0909, 0.5816], ["O", 0.6255, 0.6938, 0.5819], ["O", 0.1677, 0.5676, 0.6964], ["Sm", 0.5661, 0.141, 0.3618], ["O", 0.3896, 0.0937, 0.3037], ["Sm", 0.2138, 0.3645, 0.0165], ["Sm", 0.0917, 0.973, 0.4062], ["Y", 0.4471, 0.1816, 0.9212], ["Sm", 0.1943, 0.1785, 0.7139], ["O", 0.9075, 0.0707, 0.368], ["O", 0.3323, 0.0604, 0.774], ["O", 0.8597, 0.3522, 0.1834], ["O", 0.7076, 0.2531, 0.4838], ["Sm", 0.6157, 0.4906, 0.9221], ["O", 0.5898, 0.9152, 0.7083], ["O", 0.3013, 0.5124, 0.1226], ["Y", 0.9834, 0.084, 0.9717], ["Y", 0.9399, 0.6927, 0.3777], ["O", 0.1271, 0.9679, 0.0393]]}, "structure_after_r2scan": {"lattice_angstrom": [[11.491, -0.272, -0.238], [-0.272, 11.295, -0.366], [-0.238, -0.366, 11.601]], "sites_fractional": [["O", 0.2077, 0.3428, 0.5861], ["O", 0.5531, 0.5583, 0.0893], ["Y", 0.2029, 0.7407, 0.5867], ["Sm", 0.9871, 0.2232, 0.259], ["Sm", 0.6455, 0.68, 0.2351], ["O", 0.3561, 0.2615, 0.0859], ["Y", 0.0356, 0.4741, 0.5649], ["O", 0.9495, 0.3289, 0.44], ["Sm", 0.2528, 0.0998, 0.1589], ["Y", 0.6865, 0.8672, 0.5393], ["Y", 0.2661, 0.9042, 0.903], ["Sm", 0.3844, 0.8812, 0.3466], ["O", 0.5472, 0.9586, 0.4615], ["O", 0.0727, 0.6323, 0.2217], ["Sm", 0.8031, 0.7663, 0.9411], ["Y", 0.7169, 0.2087, 0.0937], ["Y", 0.8808, 0.384, 0.8537], ["O", 0.111, 0.6025, 0.4576], ["O", 0.7578, 0.8085, 0.3739], ["O", 0.158, 0.1619, 0.3348], ["O", 0.8199, 0.5911, 0.254], ["Y", 0.1019, 0.8042, 0.1303], ["Sm", 0.0817, 0.6385, 0.8552], ["O", 0.0515, 0.1348, 0.8102], ["O", 0.4374, 0.1846, 0.539], ["Sm", 0.4393, 0.0139, 0.6316], ["O", 0.4847, 0.4463, 0.6124], ["O", 0.8282, 0.2091, 0.9163], ["Y", 0.5181, 0.728, 0.757], ["O", 0.9676, 0.7076, 0.0057], ["O", 0.3529, 0.6906, 0.3931], ["Sm", 0.9928, 0.9496, 0.6963], ["Sm", 0.7673, 0.4208, 0.3519], ["Y", 0.3269, 0.4779, 0.7116], ["Y", 0.3017, 0.2584, 0.4328], ["O", 0.4459, 0.813, 0.9164], ["Sm", 0.2329, 0.5603, 0.3031], ["O", 0.7989, 0.5086, 0.9663], ["O", 0.8696, 0.9348, 0.8618], ["Y", 0.8854, 0.169, 0.5259], ["Y", 0.3954, 0.6584, 0.0303], ["Sm", 0.9324, 0.5254, 0.1118], ["Y", 0.759, 0.564, 0.6569], ["O", 0.9854, 0.8549, 0.2727], ["O", 0.1005, 0.2254, 0.0929], ["O", 0.1344, 0.8199, 0.7608], ["O", 0.7124, 0.8167, 0.0966], ["O", 0.9339, 0.5232, 0.73], ["O", 0.6866, 0.6586, 0.8124], ["O", 0.8099, 0.015, 0.6248], ["O", 0.2197, 0.9153, 0.2535], ["O", 0.5919, 0.5269, 0.3408], ["O", 0.5533, 0.162, 0.7539], ["Y", 0.5839, 0.2925, 0.6307], ["Sm", 0.714, 0.0592, 0.8068], ["O", 0.7143, 0.4003, 0.7445], ["O", 0.0467, 0.4585, 0.9487], ["Y", 0.4781, 0.5771, 0.4818], ["O", 0.649, 0.0469, 0.2123], ["O", 0.3022, 0.3225, 0.836], ["O", 0.2781, 0.9178, 0.5175], ["O", 0.8784, 0.0947, 0.1299], ["Y", 0.4809, 0.3991, 0.1805], ["O", 0.6149, 0.0742, 0.9681], ["O", 0.3763, 0.6673, 0.635], ["O", 0.4388, 0.5664, 0.8588], ["O", 0.8613, 0.5575, 0.4995], ["O", 0.6241, 0.2933, 0.2495], ["O", 0.0233, 0.8297, 0.5284], ["O", 0.5749, 0.316, 0.008], ["O", 0.22, 0.728, 0.9887], ["O", 0.3583, 0.4169, 0.3536], ["O", 0.3764, 0.025, 0.0254], ["O", 0.4692, 0.7849, 0.186], ["Sm", 0.5404, 0.9305, 0.0715], ["Sm", 0.8154, 0.9445, 0.2407], ["O", 0.0583, 0.0917, 0.5776], ["O", 0.6264, 0.6838, 0.5778], ["O", 0.1668, 0.5721, 0.6947], ["Sm", 0.5744, 0.1407, 0.3628], ["O", 0.3914, 0.1092, 0.3077], ["Sm", 0.2126, 0.3632, 0.006], ["Sm", 0.0993, 0.9763, 0.4096], ["Y", 0.4475, 0.1755, 0.9257], ["Sm", 0.1984, 0.1858, 0.7092], ["O", 0.9112, 0.077, 0.3712], ["O", 0.3194, 0.0507, 0.7828], ["O", 0.8597, 0.3515, 0.1883], ["O", 0.7075, 0.2545, 0.4957], ["Sm", 0.6098, 0.4797, 0.9157], ["O", 0.5865, 0.9072, 0.707], ["O", 0.3059, 0.5105, 0.1217], ["Y", 0.9842, 0.0909, 0.976], ["Y", 0.9441, 0.698, 0.3817], ["O", 0.1259, 0.9676, 0.0232]]}, "run_times": ["r²SCAN and HSE06 on the channel's crystal in our DFT code (8 atoms): 8 s on 16 vCPUs (Intel Xeon).", "melt, quench and vibrations of the glass with PET-MAD, 6 runs (95 atoms): 977 to 1,296 s each on 4 vCPUs (AMD EPYC, Intel Xeon).", "r²SCAN relaxation of the glass in our DFT code, 6 runs (95 atoms): 99 to 874 s each on 16 vCPUs (AMD EPYC, Intel Xeon).", "levels of the glass in our DFT code, once with HSE06 and twice with dielectric-dependent PBE0, 6 runs (95 atoms): 330 to 660 s each on 16 vCPUs (Intel Xeon).", "melt and quench of the insulator on the channel with PET-MAD, 10 runs (270 atoms): 1,157 to 1,485 s each on 16 vCPUs (AMD EPYC).", "r²SCAN relaxation of the stack in our DFT code, 10 runs (366 atoms): 312 to 832 s each on 16 vCPUs (Intel Xeon)."]}